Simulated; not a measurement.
{"material": "amorphous SiO₂/largely crystalline HfO₂ with an oxide layer of 50% La and 50% Zr", "family": "dipole layers between amorphous silica and largely crystalline hafnia", "design": {"dopant": "Zr", "codopant": "La", "share": 50}, "added_cations_1e14_per_cm2": {"La": 3.63, "Zr": 3.63}, "method": "Learned potentials made this structure. NEP89 quenched the two films, and PET-MAD relaxed them, and then, with every mass set to 25 u, melted the middle of the stack at 5000 K, held it at 3200 K for 4.5 ps, cooled it to 1400 K in 9 ps and then to 100 K, and relaxed it. r²SCAN at 500 eV (PAW, Γ point, dipole correction) then relaxed it for up to 12 steps, towards 0.12 eV/Å. Atoms tagged 0 stayed where the potentials put them, and those tagged 2 moved as one body. The undoped stacks' and crystalline oxides' values were calculated beforehand in the DFT code, with the same PAW files. A threshold shift is the vacuum step of a blank, which is the same stack with a layer of HfO₂, less this stack's.", "check_against_measurements": "This method missed its check: for six elements, differences between mean shifts were 0.32 V off, where 0.25 was allowed and predicting no change gives 0.44. That supports a large change's direction, and not its size. The other quantities are unchecked. No measured shift was compared for Zr.", "limits": "There is no silicon channel, gate metal or fixed charge, and the layer was put at the interface by hand. The potentials have no explicit long-range electrostatics. PET-MAD's energies favour large dipoles more than r²SCAN's do, so it probably exaggerates differences between layers. The slab's free faces can set its gap. The melt's height is fixed by an assumed volume for each oxide, which the added thickness mostly repeats.", "note": "This is one small glass. Its step scatters from glass to glass by 0.6 to 1.2 V, depending on the layer, so only the mean of many is a prediction. A state's shares are as the DFT code divides it among the atoms, and another division would give other shares.", "zero_of_the_shifts": "The blank only adds HfO₂ to HfO₂, which should shift nothing, yet its vacuum step lies 0.26 ± 0.05 V from that of the stack with no layer, for an unknown cause. So the zero of these shifts is unsure by about that much, and those from the blank were mostly more negative than the measured ones.", "threshold_shift_of_all_cells_V": {"mean": -0.437, "standard_error": 0.067, "cells": 128, "mean_from_the_stack_with_no_layer": -0.173}, "r2SCAN": {"vacuum_step_hafnia_less_silica_eV": -1.136, "slab_gap_eV": 3.992, "highest_filled_state_shares": {"O": 0.94, "Si": 0.01, "Hf": 0.01, "La": 0.02, "Zr": 0.02}, "lowest_empty_state_shares": {"O": 0.41, "Si": 0.0, "Hf": 0.43, "La": 0.15, "Zr": 0.0}, "threshold_shift_V": -0.49, "largest_force_left_eV_per_angstrom": 0.109, "dopants": {"La": {"effective_coordination_number": 5.05, "oxygen_bond_angstrom": 2.417, "share_of_its_oxygens_on_Si": 0.26, "share_of_its_oxygens_on_Hf": 0.63}, "Zr": {"effective_coordination_number": 5.28, "oxygen_bond_angstrom": 2.089, "share_of_its_oxygens_on_Si": 0.42, "share_of_its_oxygens_on_Hf": 0.47}}, "Si_O_Si_bridges": 42, "oxygens_on_one_Si": 12, "O_O_bonds": 0}, "structure_from_the_learned_potentials": {"cell_angstrom": [10.5, 10.5, 29.0], "elements": "O Si O O O O O O O O O O O Si Si Si O O Si Si O O O O Si Si O Si Si O Si O Si O O O O Si O Si Si O O O Si O O O O O Si O O O O O O O Si O Si O Si O O Si Si Si Si O O O O Hf O O O Hf O O O Hf O O Hf O O Hf Hf O O Hf O O O O Hf O O O O Hf Hf O Hf O Hf Hf O Hf O O O Hf O O Hf O O Hf O O O Hf Hf O Hf O O O O Hf Hf O O Hf O O O O O Hf O O O La O O O Zr Zr O La O O La O O Zr Zr O O La O O O", "tags": "1001100011101111001100100000111001101100011111010110100111100001110011001211212221112211222111111221212222212112122211212211211122122112211122211111111111111111111111", "positions_angstrom": [[3.831, 0.732, 12.846], [8.002, 7.991, 5.908], [7.133, 3.147, 7.279], [7.893, 6.532, 9.296], [0.788, 4.454, 9.444], [8.863, 3.274, 5.372], [6.727, 7.056, 5.522], [1.797, 2.548, 8.358], [7.797, 5.293, 12.714], [4.609, 4.872, 12.697], [3.446, 4.177, 10.283], [3.029, 1.208, 6.444], [3.122, 7.794, 12.764], [5.119, 10.427, 12.23], [9.975, 2.664, 11.916], [2.956, 7.952, 14.428], [7.755, 9.486, 5.247], [6.931, 1.698, 5.023], [4.786, 4.52, 11.151], [2.38, 7.72, 11.321], [6.109, 5.636, 7.655], [7.339, 0.576, 7.383], [10.258, 2.333, 10.352], [2.779, 5.827, 8.26], [5.842, 5.8, 6.068], [6.678, 1.872, 8.15], [9.803, 2.257, 7.827], [6.895, 0.259, 5.824], [4.472, 8.979, 9.422], [9.665, 5.653, 14.667], [9.38, 5.434, 13.057], [10.271, 7.116, 8.04], [10.006, 3.238, 6.509], [0.656, 10.175, 14.522], [8.336, 2.526, 12.008], [5.298, 10.439, 5.826], [5.615, 5.612, 10.288], [7.006, 2.091, 11.201], [10.113, 4.796, 6.955], [2.876, 5.554, 6.66], [8.895, 7.682, 8.698], [7.231, 1.918, 9.636], [0.431, 1.586, 12.602], [9.288, 9.4, 12.5], [9.96, 8.292, 11.524], [8.814, 0.738, 14.266], [8.03, 8.326, 7.493], [5.907, 3.287, 11.406], [1.516, 6.285, 6.075], [4.908, 9.899, 10.688], [9.642, 9.89, 14.053], [4.183, 9.732, 7.992], [6.446, 0.831, 11.968], [0.881, 2.665, 5.86], [4.234, 6.1, 5.937], [9.316, 8.498, 10.038], [2.002, 6.211, 10.871], [5.606, 9.43, 13.425], [2.25, 5.15, 9.67], [3.01, 3.944, 6.467], [10.464, 6.344, 6.616], [6.355, 4.455, 5.252], [4.367, 0.51, 7.03], [10.258, 4.182, 12.462], [1.034, 8.605, 11.455], [6.289, 6.414, 9.068], [2.219, 2.569, 6.778], [7.271, 3.165, 5.667], [0.358, 2.912, 9.008], [5.618, 7.89, 9.072], [9.401, 7.14, 5.61], [5.075, 1.674, 7.932], [7.596, 7.444, 20.274], [9.148, 10.1, 23.55], [4.636, 9.584, 17.174], [0.666, 4.959, 19.95], [5.648, 8.637, 22.156], [0.609, 3.358, 18.638], [2.148, 0.86, 21.97], [2.149, 3.385, 22.158], [7.399, 0.894, 23.925], [8.926, 4.652, 16.442], [1.735, 9.653, 18.711], [2.055, 2.844, 14.408], [7.397, 7.518, 22.446], [3.896, 6.144, 23.917], [5.454, 7.357, 18.194], [3.548, 8.642, 18.593], [2.148, 10.102, 23.551], [3.899, 8.952, 23.977], [9.146, 0.854, 21.966], [5.806, 6.24, 19.879], [4.418, 4.868, 19.329], [9.453, 6.371, 17.651], [3.121, 9.538, 14.824], [7.289, 2.034, 20.321], [7.665, 1.737, 15.429], [3.898, 0.894, 23.921], [2.148, 8.635, 22.159], [1.551, 7.287, 14.91], [5.649, 6.111, 21.964], [7.304, 3.351, 18.758], [3.898, 2.269, 22.45], [9.148, 3.38, 22.161], [5.648, 4.854, 23.546], [7.395, 3.704, 23.976], [3.897, 7.52, 22.448], [2.224, 0.781, 19.827], [7.397, 8.952, 23.973], [5.414, 6.075, 16.436], [3.894, 7.308, 20.303], [0.399, 3.701, 23.976], [8.833, 9.241, 17.773], [5.649, 10.103, 23.55], [9.15, 8.631, 22.158], [0.395, 6.142, 23.926], [9.271, 6.006, 19.75], [3.794, 1.644, 16.193], [9.152, 6.104, 21.965], [2.532, 5.772, 19.622], [2.142, 6.108, 21.967], [3.899, 3.704, 23.976], [0.494, 1.914, 20.207], [3.825, 2.997, 17.725], [0.398, 7.515, 22.451], [7.316, 4.939, 20.038], [5.569, 0.903, 19.903], [0.218, 3.811, 16.62], [0.399, 8.951, 23.977], [7.398, 6.145, 23.917], [9.209, 4.087, 18.73], [2.148, 4.852, 23.549], [7.397, 2.267, 22.451], [6.243, 5.621, 14.704], [3.823, 2.088, 20.286], [0.398, 2.266, 22.45], [5.648, 3.386, 22.155], [6.768, 9.933, 19.317], [6.688, 0.052, 16.086], [2.113, 1.92, 18.188], [5.651, 0.86, 21.969], [9.148, 4.852, 23.55], [0.396, 0.892, 23.921], [10.476, 7.6, 20.254], [2.276, 4.385, 18.109], [2.007, 4.843, 15.372], [4.18, 4.433, 16.357], [3.983, 10.074, 19.943], [6.914, 4.869, 17.321], [1.964, 1.076, 13.754], [4.739, 0.2, 15.375], [5.941, 2.146, 14.483], [7.192, 7.661, 13.833], [4.04, 7.052, 15.248], [3.161, 8.261, 10.015], [0.171, 8.14, 16.713], [8.27, 2.449, 17.188], [5.611, 2.208, 18.297], [6.368, 4.03, 13.614], [6.819, 9.052, 17.434], [2.345, 7.059, 18.122], [8.066, 3.631, 14.845], [9.098, 9.686, 19.946], [9.091, 8.642, 14.928], [9.708, 6.847, 12.241], [6.788, 7.64, 16.03]]}, "structure_after_r2SCAN": {"cell_angstrom": [10.5, 10.5, 29.0], "elements": "O Si O O O O O O O O O O O Si Si Si O O Si Si O O O O Si Si O Si Si O Si O Si O O O O Si O Si Si O O O Si O O O O O Si O O O O O O O Si O Si O Si O O Si Si Si Si O O O O Hf O O O Hf O O O Hf O O Hf O O Hf Hf O O Hf O O O O Hf O O O O Hf Hf O Hf O Hf Hf O Hf O O O Hf O O Hf O O Hf O O O Hf Hf O Hf O O O O Hf Hf O O Hf O O O O O Hf O O O La O O O Zr Zr O La O O La O O Zr Zr O O La O O O", "tags": "1001100011101111001100100000111001101100011111010110100111100001110011001211212221112211222111111221212222212112122211212211211122122112211122211111111111111111111111", "positions_angstrom": [[3.755, 0.918, 12.81], [8.002, 7.991, 5.908], [7.133, 3.147, 7.279], [7.898, 6.53, 9.311], [0.741, 4.452, 9.397], [8.863, 3.274, 5.372], [6.727, 7.056, 5.522], [1.797, 2.548, 8.358], [7.593, 5.303, 12.493], [4.482, 4.85, 12.575], [3.385, 4.101, 10.187], [3.029, 1.208, 6.444], [3.079, 7.893, 12.59], [4.974, 10.541, 12.159], [9.919, 2.748, 11.903], [2.758, 8.13, 14.202], [7.755, 9.486, 5.247], [6.931, 1.698, 5.023], [4.709, 4.484, 11.048], [2.325, 7.708, 11.175], [6.109, 5.636, 7.655], [7.339, 0.576, 7.383], [10.265, 2.327, 10.364], [2.779, 5.827, 8.26], [5.842, 5.8, 6.068], [6.678, 1.872, 8.15], [9.803, 2.257, 7.827], [6.895, 0.259, 5.824], [4.446, 8.972, 9.4], [9.32, 5.917, 14.387], [9.152, 5.566, 12.79], [10.271, 7.116, 8.04], [10.006, 3.238, 6.509], [0.464, 10.444, 14.631], [8.278, 2.588, 11.963], [5.298, 10.439, 5.826], [5.543, 5.581, 10.202], [6.971, 2.107, 11.169], [10.113, 4.796, 6.955], [2.876, 5.554, 6.66], [8.895, 7.682, 8.698], [7.25, 1.92, 9.617], [0.356, 1.74, 12.698], [9.384, 9.663, 12.334], [9.896, 8.454, 11.402], [8.627, 0.93, 14.109], [8.03, 8.326, 7.493], [5.827, 3.264, 11.326], [1.516, 6.285, 6.075], [4.741, 9.951, 10.657], [9.542, 10.134, 13.915], [4.183, 9.732, 7.992], [6.37, 0.844, 11.9], [0.881, 2.665, 5.86], [4.234, 6.1, 5.937], [9.234, 8.657, 9.931], [1.98, 6.167, 10.842], [5.42, 9.53, 13.36], [2.212, 5.117, 9.631], [3.01, 3.944, 6.467], [10.464, 6.344, 6.616], [6.355, 4.455, 5.252], [4.367, 0.51, 7.03], [10.118, 4.338, 12.31], [0.98, 8.58, 11.264], [6.29, 6.427, 9.063], [2.219, 2.569, 6.778], [7.271, 3.165, 5.667], [0.348, 2.893, 9.009], [5.656, 7.925, 9.128], [9.401, 7.14, 5.61], [5.075, 1.674, 7.932], [7.151, 7.508, 19.828], [8.703, 10.259, 23.139], [4.444, 9.781, 16.987], [0.234, 5.042, 19.556], [5.202, 8.796, 21.746], [0.13, 3.475, 18.2], [1.702, 1.018, 21.559], [1.703, 3.544, 21.747], [6.953, 1.052, 23.515], [8.559, 5.11, 16.162], [1.389, 9.781, 18.262], [1.885, 3.227, 14.223], [6.952, 7.677, 22.036], [3.451, 6.303, 23.507], [5.049, 7.438, 17.853], [3.226, 8.738, 18.249], [1.703, 10.261, 23.14], [3.454, 9.111, 23.567], [8.701, 1.013, 21.556], [5.41, 6.253, 19.517], [3.957, 4.956, 18.977], [9.157, 6.69, 17.357], [2.943, 9.689, 14.611], [6.836, 2.129, 19.971], [7.54, 1.781, 15.43], [3.453, 1.053, 23.51], [1.703, 8.794, 21.748], [1.302, 7.536, 14.591], [5.203, 6.27, 21.554], [6.977, 3.404, 18.414], [3.452, 2.428, 22.04], [8.702, 3.539, 21.751], [5.203, 5.012, 23.136], [6.95, 3.863, 23.566], [3.451, 7.679, 22.037], [1.814, 0.917, 19.404], [6.952, 9.111, 23.562], [5.11, 6.146, 16.146], [3.464, 7.42, 19.908], [-0.046, 3.86, 23.566], [8.549, 9.429, 17.5], [5.204, 10.262, 23.139], [8.704, 8.79, 21.748], [-0.05, 6.301, 23.516], [8.866, 6.212, 19.389], [3.32, 1.67, 15.757], [8.706, 6.262, 21.555], [2.086, 5.887, 19.231], [1.697, 6.267, 21.557], [3.453, 3.862, 23.565], [0.012, 1.954, 19.766], [3.409, 3.076, 17.344], [-0.048, 7.674, 22.041], [6.893, 4.957, 19.743], [5.158, 0.99, 19.481], [-0.245, 4.073, 16.26], [-0.047, 9.11, 23.567], [6.952, 6.304, 23.507], [8.774, 4.355, 18.274], [1.702, 5.011, 23.139], [6.951, 2.426, 22.041], [6.053, 5.735, 14.465], [3.394, 2.219, 19.806], [-0.047, 2.425, 22.04], [5.202, 3.545, 21.745], [6.462, 10.058, 19.069], [6.541, 0.021, 15.83], [1.652, 2.028, 17.755], [5.205, 1.019, 21.558], [8.703, 5.01, 23.139], [-0.05, 1.05, 23.511], [10.131, 7.738, 19.904], [1.849, 4.474, 17.722], [1.637, 5.154, 15.186], [3.866, 4.536, 16.063], [3.559, 10.182, 19.606], [6.56, 4.926, 17.031], [1.92, 1.349, 13.932], [4.626, 0.317, 15.121], [5.768, 2.176, 14.482], [7.082, 7.778, 13.687], [3.786, 7.218, 15.07], [3.129, 8.19, 9.868], [0.014, 8.506, 16.504], [8.123, 2.113, 17.307], [5.238, 2.313, 17.86], [6.201, 4.048, 13.514], [6.552, 9.073, 17.24], [1.966, 7.182, 17.718], [7.809, 3.7, 14.834], [8.798, 10.107, 19.567], [8.919, 8.848, 14.687], [9.448, 7.014, 12.032], [6.714, 7.586, 15.901]]}, "run_times": ["melt and quench of 2 cells with the learned potential PET-MAD, 64 runs (166 atoms): 2,901 to 5,282 s each on 4 vCPUs (AMD EPYC, Intel Xeon).", "r²SCAN relaxation, 128 runs (166 atoms): 140 to 1,942 s each on 16 vCPUs (AMD EPYC, Intel Xeon).", "HSE06 single point, 4 runs (166 atoms): 425 to 568 s each on 16 vCPUs (AMD EPYC)."]}